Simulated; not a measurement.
{"formula": "Co2PaOsO8", "space_group": "Cmmm", "property": "effective masses", "method": {"name": "r²SCAN+U without spin–orbit coupling or phonons, as the bare bands' conductivity masses, averaged over each edge's carriers at 300 K", "program": "The DFT code and BoltzTraP2 26.3.1", "known_error": "We have no test on magnets or on f bands, whose masses depend strongly on the functional and the U."}, "notes": ["A carrier's mass is the harmonic mean over directions.", "The distance to the next band is the least at one k-point, among the states within 0.1 eV of the edge.", "The moments are held in their order, which a real crystal may have lost at 300 K. Another order, even of nearly the same energy, can halve or double a heavy mass.", "Values are capped at 50 mₑ. A heavier mass is only rough, and the interpolation's noise can make it far too light.", "These masses can depend strongly on the U, and with the same U two codes differed by a quarter in one of our tests. Real carriers in such a crystal may hop as small polarons, which are left out.", "In reality an actinide's 5f bands are much changed by spin–orbit coupling and by correlation, which are left out, so the figures for any edge that is made of them are only a rough guide.", "The remaining notes are on the crystal's structure and ground state.", "Few compounds of Pa have been made, so a missing competing phase is likelier than usual.", "The magnetic orders were compared without spin–orbit coupling, which is strong on Os, and can change which is lowest.", "r²SCAN+U can choose the wrong magnetic order, or give one to a crystal that really has none."], "caution": "Some of these results are doubtful; see the notes after them.", "values": {"electron_mass_mₑ": 1.8, "electron_masses_by_direction_mₑ": {"along a": 1.1, "along b": 1.7, "along c": 5.4}, "electron_density_of_states_mass_mₑ": 1.9, "effective_density_of_conduction_states_at_300_K_per_cm3": 6.3e+19, "distance_to_the_next_conduction_band_of_its_spin_eV": 0.19, "hole_mass_mₑ": 1.3, "hole_masses_by_direction_mₑ": {"along c": 0.73, "along b": 1.0, "along a": "over 50"}, "hole_density_of_states_mass_mₑ": 4.6, "effective_density_of_valence_states_at_300_K_per_cm3": 2.5e+20, "distance_to_the_next_valence_band_of_its_spin_eV": 0.48}, "structure": {"cell": {"a": 6.512, "b": 6.571, "c": 6.581}, "sites": [["Co", "4k", 0, 0, 0.2625], ["Pa", "2b", 0.5, 0, 0], ["Os", "2c", 0.5, 0, 0.5], ["O", "4g", 0.1913, 0, 0], ["O", "4h", 0.2209, 0, 0.5], ["O", "8n", 0, 0.3034, 0.2822]], "relaxed_in": "r²SCAN+U (U = 2.3 eV on Co)", "starting_structure": "a calculated one from the Alexandria database"}, "ground_state": {"method": "r²SCAN+U", "program": "dft", "energy_above_hull_meV_per_atom": 60, "magnetic_order": "antiferromagnetic"}, "notes_on_the_results": {"notes": ["Holes: 0.73 mₑ along c, 1.02 along b and 460 along a, with a harmonic mean of 1.28. Their density-of-states mass, with all bands and valleys, is 4.61 mₑ. At the edge's own wavevector, the next band of its spin lies 0.60 eV lower. Among the states within 0.1 eV of the edge, that vertical distance falls to about 0.48 eV.", "The gap of these bands, 0.23 eV, is well under HSE06's, 1.11, but HSE06 can overstate the gaps of such compounds, so either may be the nearer.", "The real crystal may be a metal, without these band edges.", "The magnetic cell is twice as large as the crystal's primitive cell. That folds the bands, so the next band can be the same one, brought from another wavevector.", "The remaining notes are on the crystal's structure and ground state.", "The crystal has moments on Os, which has no U, and in our tests on such compounds so narrow a gap in r²SCAN+U was typically a seventh of HSE06's."]}, "run_times": {"this_property": ["r²SCAN+U single point with band energies, 6 runs (24 atoms, 128 k-points, spin-polarised): from 30 s (bands at 40 k-points) to 2.2 min (bands at 320 k-points) on 16 vCPUs, summing to 8.3 min.", "BoltzTraP2, band interpolation and Boltzmann transport (24 atoms, 8 bands, 517 irreducible k-points): 6 s on 4 vCPUs (Intel Xeon).", "Together these used 2.2 vCPU-hours."]}}